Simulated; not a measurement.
{"formula": "K2SrPbO4", "space_group": "P2/m", "property": "effective masses", "method": {"name": "r²SCAN without spin–orbit coupling or phonons, as the bare bands' conductivity masses, averaged over each edge's carriers at 300 K", "program": "The DFT code and BoltzTraP2 26.3.1", "known_error": "In our tests against HSE06 with spin–orbit coupling, r²SCAN's mean masses were 8% off for the electrons of 12 semiconductors and 13% off for the holes of nine, which were mostly too light."}, "notes": ["A carrier's mass is the harmonic mean over directions.", "The distance to the next band is the least at one k-point, among the states within 0.1 eV of the edge.", "Coordinates of k are in the reciprocal axes of the conventional cell.", "The remaining notes are on the crystal's structure and ground state.", "The gap in r²SCAN is typically 20 to 30% too narrow, by our tests."], "caution": "Some of these results are doubtful; see the notes after them.", "values": {"electron_mass_mₑ": 0.4, "electron_masses_by_direction_mₑ": {"at 11° from a": 0.35, "along b": 0.38, "at 11° from the normal to the ab plane": 0.49}, "electron_density_of_states_mass_mₑ": 0.39, "effective_density_of_conduction_states_at_300_K_per_cm3": 6.1e+18, "conduction_bottom_at": "Γ", "distance_to_the_next_conduction_band_eV": 3.89, "hole_mass_mₑ": 3.0, "hole_masses_by_direction_mₑ": {"at 7° from the normal to the bc plane": 2.5, "along b": 2.5, "at 7° from c": 4.8}, "hole_density_of_states_mass_mₑ": 4.4, "effective_density_of_valence_states_at_300_K_per_cm3": 2.3e+20, "valence_top_at": "zone-boundary point k = (0.5, 0, −0.5)", "distance_to_the_next_valence_band_eV": 0.0}, "structure": {"cell": {"a": 6.146, "b": 3.546, "c": 6.53, "beta": 108.72}, "sites": [["K", "1a", 0, 0, 0], ["K", "1e", 0.5, 0.5, 0], ["Sr", "1f", 0, 0.5, 0.5], ["Pb", "1g", 0.5, 0, 0.5], ["O", "2m", 0.2733, 0, 0.6914], ["O", "2n", 0.2857, 0.5, 0.2995]], "relaxed_in": "r²SCAN", "starting_structure": "a calculated one from the Alexandria database"}, "ground_state": {"method": "r²SCAN", "program": "dft", "energy_above_hull_meV_per_atom": 12, "magnetic_order": "none"}, "notes_on_the_results": {"notes": ["HSE06 puts the valence top at zone-boundary point k = (0.5, 0.5, 0), so the holes' masses may differ from these."]}, "run_times": {"this_property": ["r²SCAN single point with band energies (8 atoms, 72 k-points, bands at 113 k-points): 15 s on 4 vCPUs (Intel Xeon).", "r²SCAN single point with band energies, 4 runs (8 atoms, 72 k-points): from 4 s (bands at 302 k-points) to 11 s (bands at 265 k-points) on 16 vCPUs, summing to 29 s.", "BoltzTraP2, band interpolation and Boltzmann transport (8 atoms, 6 bands, 640 irreducible k-points): 9 s on 4 vCPUs (Intel Xeon).", "Together these used 9.3 vCPU-minutes."]}}